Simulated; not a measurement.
{"material": "amorphous Si₅₅Ge₄₅ oxide", "nominal_atomic_percent": {"Ge": 15.0, "O": 66.67, "Si": 18.33}, "how_its_cells_were_made": "The learned potential PET-MAD-S 1.6 cooled 6 melts of about 100 atoms (starting temperature 3700 to 4300 K) at 82 to 94 K/ps, with its pressure corrected to DFT's, to 45% of their starting temperature, and then to 300 K in a few ps. VASP, in r²SCAN+rVV10 without spin, then relaxed each glass's atoms and volume at 0 K. Springs kept the hot anions from pairing. So fast a quench leaves more disorder than a real glass has, and the composition may really crystallise or unmix.", "cell": "Number 1 of 6. One cell's values scatter about the glass's.", "atoms_in_the_cell": {"Ge": 15, "O": 66, "Si": 18}, "structure": {"method": "A learned potential's quench, last relaxed in r²SCAN+rVV10 by our DFT code.", "cubic_cell_side_angstrom": 11.718, "positions_angstrom": {"Ge": [[6.94, 9.89, 8.23], [3.05, 6.87, 8.96], [2.81, 4.17, 0.3], [6.27, 9.27, 5.25], [2.89, 8.97, 1.54], [7.1, 2.37, 2.18], [8.44, 5.55, 10.98], [0.71, 2.05, 0.99], [11.64, 0.19, 8.69], [1.28, 6.85, 11.6], [9.32, 2.61, 11.42], [7.74, 2.23, 6.23], [8.55, 7.63, 1.6], [1.22, 10.96, 11.67], [4.79, 4.35, 2.68]], "O": [[4.62, 3.88, 4.34], [11.31, 7.25, 11.7], [1.68, 0.75, 6.02], [7.3, 11.42, 8.93], [8.34, 1.83, 7.8], [1.45, 9.87, 5.37], [6.88, 8.03, 1.68], [0.04, 1.72, 7.81], [10.05, 3.62, 3.42], [5.24, 9.56, 8.41], [0.06, 2.65, 5.18], [7.41, 3.25, 3.65], [0.9, 0.08, 10.15], [11.35, 9.7, 3.44], [2.28, 5.42, 8.41], [10.94, 2.09, 0.07], [9.4, 4.15, 10.62], [0.64, 2.76, 2.56], [5.53, 5.95, 2.65], [9.15, 6.67, 9.89], [1.11, 7.59, 4.13], [4.68, 8.97, 5.85], [5.03, 6.78, 0.22], [10.23, 7.87, 7.81], [7.88, 8.68, 9.02], [8.89, 10.6, 3.69], [4.22, 4.43, 11.02], [0.0, 9.81, 0.37], [5.55, 3.05, 1.75], [10.36, 9.05, 9.98], [2.06, 7.57, 10.21], [3.12, 8.07, 7.73], [9.94, 11.65, 8.87], [4.16, 4.55, 6.8], [7.34, 9.81, 6.53], [1.42, 5.13, 11.57], [2.17, 9.73, 2.91], [8.49, 6.78, 6.33], [2.75, 10.08, 0.17], [2.08, 7.44, 1.29], [4.7, 6.47, 9.4], [1.98, 5.76, 5.84], [2.12, 2.59, 0.1], [8.65, 6.01, 0.94], [9.37, 7.97, 3.1], [1.9, 3.29, 6.88], [6.83, 7.78, 4.54], [0.49, 5.0, 3.9], [6.75, 5.24, 10.61], [6.32, 5.44, 5.71], [8.32, 2.88, 1.08], [0.54, 10.68, 7.63], [3.17, 10.65, 7.2], [7.86, 0.82, 5.19], [3.21, 4.49, 1.97], [9.92, 8.84, 5.43], [9.25, 8.82, 0.55], [8.36, 5.61, 4.05], [6.1, 2.84, 6.31], [6.3, 10.58, 4.13], [11.1, 6.46, 5.77], [4.46, 8.48, 2.1], [1.09, 0.38, 1.25], [8.8, 3.54, 5.74], [7.26, 0.68, 2.56], [8.5, 1.46, 10.43]], "Si": [[9.85, 9.31, 3.89], [5.33, 4.16, 5.77], [2.56, 4.74, 6.96], [9.37, 8.08, 9.15], [1.72, 10.93, 6.53], [10.68, 8.74, 11.52], [0.9, 2.1, 6.46], [5.46, 7.28, 1.69], [9.95, 7.47, 6.3], [8.54, 0.74, 8.98], [7.46, 6.41, 5.15], [0.74, 6.22, 4.92], [7.59, 11.56, 3.92], [8.71, 4.04, 4.2], [1.08, 9.2, 3.96], [5.21, 5.71, 10.74], [4.06, 9.32, 7.32], [11.63, 3.49, 3.79]]}}, "density": {"method": "The volume that VASP's r²SCAN+rVV10 gave after the learned potential's quench.", "known_error": "It was 4% from the measured density (root mean square) in 45 oxide glasses and dense films.", "g_per_cm3": 2.74}, "thermal_conductivity": {"method": "Calculated by the harmonic theory of Allen and Feldman, in r²SCAN+rVV10 without spin, by our plane-wave PAW DFT code. That relaxed the cell's atoms again at its volume, to 0.003 eV/Å, and found its force constants by perturbation theory, at 500 eV and Γ. They were interpolated to 4×4×4 wavevectors, with the long-ranged forces of the Born charges. A mode's diffusivity sums its couplings to the others by the heat flux, and we gave that sum's delta function a Gaussian's standard deviation of 1.4 meV, which is four spacings of the lower half of the modes. The modes have Bose–Einstein statistics, and the structure is frozen at every temperature. Anharmonicity, the long free paths of sound waves, any electrons' heat and a film's interfaces are left out.", "known_error": "It usually reads low, and it failed its check on films. For about 55 bulk oxide glasses at room temperature, it gave a median 0.8 of the measured value, and 0.65 to 1.1 for eight in ten. About a quarter of those were measured as diffusivities, which we multiplied by our own heat capacities. For 19 oxide and nitride films the median was 0.8 too, but that range was 0.5 to 1.6, and it predicted the changes between one laboratory's films no better than assuming none. In–Zn and In–Ga–Zn oxides read 0.45 to 0.75, and no oxide of Hf or Zr could be checked. Other temperatures are nearly unchecked, and the cold values can be much lower still, as Si₃N₄'s was at 100 K.", "at_300_k_w_per_m_k": 0.753, "along_x_y_and_z_at_300_k_w_per_m_k": [0.782, 0.824, 0.652], "by_temperature_w_per_m_k": {"100 K": 0.462, "150 K": 0.59, "200 K": 0.665, "250 K": 0.716, "300 K": 0.753, "400 K": 0.803, "500 K": 0.834, "600 K": 0.855}}, "dielectric_response": {"method": "Perturbation theory in r²SCAN+rVV10 by our DFT code, on a shifted 2×2×2 mesh, with the ions' part from the harmonic modes at Γ. One soft mode can dominate that part in a cell.", "known_error": "These weren't themselves checked against measurements. In 356 oxide cells both constants were a median 2% above those of a method in VASP, whose static constant erred by about 25% against measured oxides. That one was 1.6 to 1.8 times too high for five of nine films with much La or Zr, and only 0.4 to 0.6 of the four highest measured constants, those of Nb₂O₅, SrTa₂O₆, LaLuO₃ and a bismuth borate.", "electronic_dielectric_constant": 2.26, "static_dielectric_constant": 4.22, "mean_born_charges_e": {"Ge": 3.23, "O": -1.63, "Si": 3.27}}, "run_times": ["r²SCAN+rVV10 relaxation, perturbation theory with a field and Allen–Feldman sums in our DFT code (99 atoms): 639 s on 16 vCPUs (AMD EPYC)."]}